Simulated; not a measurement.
{"formula": "Ba2LaAlTe5", "space_group": "Cmc2_1", "property": "surface energy and band edges", "of": {"face": "(0 2 1)", "terminations": ["BaTe (out of Ba2Te), with Te at 1.08 Å and La at 1.25 Å beneath it as cut", "Ba (out of Ba2Te), with Te at 1.05 Å beneath it as cut"]}, "method": {"name": "r²SCAN+rVV10 on a slab", "program": "dft"}, "notes": ["The cut shares one plane's atoms unevenly between the two sides, and a face that ends in a whole plane can have very different values.", "The cut breaks 10.0 Ba–Te (3.44 to 3.96 Å) and 1.3 La–Te (3.12 Å) bonds per nm², for the two new faces together.", "The slab's two sides differ, so its energy and stress are their means, and any pair of numbers is in the order of the terminations.", "The slab is bare and stoichiometric. A learned potential (PET-OMat) chose its cut.", "The values leave out spin–orbit coupling.", "The remaining notes are on the crystal's structure and ground state.", "The gap in r²SCAN+rVV10 is typically 20 to 30% too narrow, by our tests.", "With spin–orbit coupling a gap in r²SCAN+rVV10 is usually too narrow, so it needn't be nearer the real one than the gap without."], "caution": "Some of these results are doubtful; see the notes after them.", "values": {"mean_surface_energy_J_per_m2": null, "ionisation_energy_eV": null, "electron_affinity_eV": null}, "structure": {"cell": {"a": 4.556, "b": 20.293, "c": 14.33}, "sites": [["Ba", "4a", 0, 0.1202, 0], ["Ba", "4a", 0, 0.1218, 0.3522], ["La", "4a", 0, 0.2001, 0.6579], ["Al", "4a", 0, 0.442, 0.268], ["Te", "4a", 0, 0.0348, 0.6665], ["Te", "4a", 0, 0.299, 0.0056], ["Te", "4a", 0, 0.3159, 0.3202], ["Te", "4a", 0, 0.3533, 0.6757], ["Te", "4a", 0, 0.4977, 0.9256]], "relaxed_in": "r²SCAN+rVV10", "starting_structure": "a calculated one from the Alexandria database", "slab": {"atoms": 54, "thickness_A": 24.8, "surface_cell": {"a": 4.56, "b": 17.71, "gamma": 82.6}}}, "ground_state": {"method": "r²SCAN+rVV10", "program": "dft", "energy_above_hull_meV_per_atom": 14, "magnetic_order": "none"}, "notes_on_the_results": {"notes": ["As cut, the slab has an electric field inside, from a polar cut or from charge that passes between its sides, and it wasn't relaxed. Another termination of this face needn't have one. Such a field tilts a slab's levels, and makes its energy depend on its thickness. So its figures are unreliable, and none is given as a value."], "on_the_method": {"known_error": "None applies, since it gives no value."}}, "run_times": {"this_property": ["The learned potential PET-OMat, first guess at the structure, which DFT may not use (18 atoms): 8 s on 4 vCPUs (Intel Xeon).", "The learned potential PET-OMat, screening and relaxations of candidate slabs, 4 runs (at most 128 atoms): from 52 s (1 face) to 6.1 min (14 faces) on 16 vCPUs, summing to 11 min.", "r²SCAN+rVV10 relaxation in a fixed cell, 8 runs (cell with vacuum): from 57 s (36 atoms, 8 k-points, 6 steps) to 4.7 min (144 atoms, 2 k-points, 7 steps) on 16 vCPUs, summing to 17 min.", "r²SCAN+rVV10 single point, 26 runs: from 9 s (18 atoms, 22 k-points) to 8.3 min (72 atoms, 36 k-points, cell with vacuum) on 16 vCPUs (AMD EPYC), summing to 38 min.", "r²SCAN+rVV10 single point, 2 runs (18 atoms): 32 s (20 k-points) and 42 s (30 k-points) on 4 vCPUs.", "r²SCAN+rVV10 single point with band energies, 4 runs (cell with vacuum): from 2.6 min (54 atoms, 14 k-points, bands at 18 k-points) to 10 min (144 atoms, 2 k-points, bands at 9 k-points) on 16 vCPUs (AMD EPYC), summing to 26 min.", "r²SCAN+rVV10 single point with band energies, 2 runs (18 atoms, bands at 1 k-point): 21 s (10 k-points) and 27 s (24 k-points) on 4 vCPUs.", "HSE06 single point (18 atoms, 24 k-points): 40 s on 32 vCPUs (AMD EPYC).", "HSE06 single point, 4 runs (cell with vacuum): from 2.7 min to 3.3 min (both of those: 90 atoms, 1 k-point) on 16 vCPUs (AMD EPYC), summing to 12 min.", "Together these used 28 vCPU-hours.", "These runs were for 8 cuts of its faces together."]}}